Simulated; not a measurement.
{"formula": "La2Fe3Ge5", "space_group": "C2/m", "property": "Bader charges", "method": {"name": "r²SCAN, with Bader's analysis of the density", "program": "our DFT code", "known_error": "In our tests on over 100 crystals, our DFT code's and VASP's mean charges of an element differed by 0.01 e in the median, and by about 0.3 e at most, in perchlorates, where our DFT code's match a calculation with all the electrons."}, "notes": ["Sites are numbered by element in the order of the structure's list, and are given only where an element's atoms differ by 0.05 e or more.", "A Bader charge is not an oxidation state: in a salt it's usually smaller, and in an alloy it also counts how the atoms share the space.", "Our own script averages the atoms' charges, and gives any maximum of the density on a bond between two like atoms of a non-metal or metalloid to those atoms.", "Electrons between the atoms, as in an electride, count as an atom's unless the density has a maximum there.", "The remaining notes are on the crystal's structure and ground state.", "r²SCAN puts the magnetic metals Cr, Fe and Co too low in energy beside many of their compounds, so one that has been made can seem unstable, most of all where that element is among its competing phases.", "r²SCAN can give a metal moments that are too large, or that the real one lacks, and can choose the wrong order."], "structure": {"cell": {"a": 15.869, "b": 5.896, "c": 9.938, "beta": 128.11}, "sites": [["La", "4i", 0.1327, 0, 0.3969], ["La", "4i", 0.367, 0, 0.1314], ["Fe", "4g", 0, 0.2734, 0], ["Fe", "4i", 0.138, 0, 0.7339], ["Fe", "4i", 0.3617, 0, 0.454], ["Ge", "4h", 0, 0.2468, 0.5], ["Ge", "4i", 0.097, 0, 0.9373], ["Ge", "4i", 0.3978, 0, 0.7298], ["Ge", "8j", 0.2243, 0.2501, 0.2241]], "relaxed_in": "r²SCAN", "starting_structure": "a guess, made by putting other elements into another crystal's structure, and relaxing or resizing it with learned potentials"}, "values": {"mean_charges_e": {"La": 1.45, "Fe": 0.03, "Ge": -0.6}, "charges_of_unlike_sites_e": {"Fe1": 0.16, "Fe2": -0.03, "Fe3": -0.04, "Ge1": -0.58, "Ge2": -0.72, "Ge3": -0.67, "Ge4": -0.51}, "mean_basin_volumes_Å3": {"La": 21.0, "Fe": 14.2, "Ge": 19.7}}, "ground_state": {"method": "r²SCAN", "program": "our DFT code", "energy_above_hull_meV_per_atom": 79, "magnetic_order": "antiferromagnetic"}, "notes_on_the_results": {"notes": ["The remaining notes are on the crystal's structure and ground state.", "The crystal's relaxation began in space group Ibam with 20 atoms in the primitive cell, and didn't keep that symmetry."]}, "run_times": {"this_property": ["Our DFT code, r²SCAN single point with Bader charges (40 atoms, 120 k-points, spin-polarised): 12 min on 16 vCPUs (Intel Xeon)."]}}